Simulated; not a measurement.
{"formula": "C14H9IN2", "space_group": "P-1", "property": "relaxed structure and formation energy", "method": {"name": "r²SCAN+rVV10", "program": "dft", "known_error": "On molecular and organic crystals with hydrogen in our tests, none with a Hubbard U, it put 14 formation energies 0.1 eV per atom below their measured enthalpies, and made volumes 5% too small, on average. Its competing phases and elements may have used any of our builds. Put on one zero, their energies agreed within 0.13 meV per atom in nine of ten, but about one magnetic run in fifty ended in another state."}, "notes": ["The values with spin–orbit coupling rest on a further run, with no atom moved. All the others leave it out.", "The hull is built from a list of measured and predicted phases of these elements, in the same method. Most of those were relaxed by a learned potential and then loosely by DFT, which in a few left the potential's cell as it was.", "The formation energy leaves out zero-point energy, which matters with so much hydrogen.", "The cohesive energy is relative to free atoms, and not to free molecules.", "An organic compound can lie far above the hull and still keep, since its bonds change only over high barriers.", "The groups are judged by their atoms' distances, and leave out bonds to metals.", "A label such as C1 counts that element's sites, in the structure's order.", "The formation energy is relative to graphite, H₂ molecules, N₂ molecules and solid I₂.", "Our list of phases has no other structure of this formula, so none was compared.", "In a crystal of molecules, the gap in r²SCAN+rVV10 was typically 35 to 45% narrower than by G₀W₀ in our tests."], "structure": {"cell": {"a": 4.047, "b": 11.338, "c": 13.416, "alpha": 71.2, "beta": 90.4, "gamma": 83.82}, "sites": [["C", "2i", 0.0055, 0.3408, 0.377], ["C", "2i", 0.0196, 0.1676, 0.5789], ["C", "2i", 0.1333, 0.7098, 0.4401], ["C", "2i", 0.134, 0.6231, 0.5417], ["C", "2i", 0.1548, 0.2187, 0.3971], ["C", "2i", 0.1638, 0.1321, 0.498], ["C", "2i", 0.198, 0.2435, 0.9726], ["C", "2i", 0.2237, 0.3639, 0.9739], ["C", "2i", 0.2781, 0.0865, 0.8845], ["C", "2i", 0.3154, 0.2088, 0.887], ["C", "2i", 0.3625, 0.4498, 0.8902], ["C", "2i", 0.4057, 0.7443, 0.2841], ["C", "2i", 0.4629, 0.294, 0.8029], ["C", "2i", 0.4818, 0.415, 0.8061], ["H", "2i", 0.0028, 0.5921, 0.7016], ["H", "2i", 0.0337, 0.0996, 0.6577], ["H", "2i", 0.0858, 0.1765, 0.0361], ["H", "2i", 0.1341, 0.3902, 0.0405], ["H", "2i", 0.2505, 0.528, 0.5565], ["H", "2i", 0.2795, 0.0369, 0.5147], ["H", "2i", 0.3785, 0.5446, 0.8905], ["H", "2i", 0.4086, 0.5196, 0.2592], ["H", "2i", 0.4263, 0.8414, 0.2802], ["N", "2i", 0.243, 0.9879, 0.8808], ["N", "2i", 0.274, 0.6677, 0.3613], ["I", "2i", 0.3727, 0.1648, 0.2746]], "relaxed_in": "r²SCAN+rVV10", "before_relaxation": {"source": "a measured one from the Crystallography Open Database", "space_group": "P-1", "cell": {"a": 4.133, "b": 11.549, "c": 13.609, "alpha": 70.58, "beta": 88.69, "gamma": 83.11}, "sites": [["C", "2i", 0.002, 0.3388, 0.3775], ["C", "2i", 0.0179, 0.1688, 0.5779], ["C", "2i", 0.1329, 0.711, 0.4405], ["C", "2i", 0.1367, 0.6255, 0.5416], ["C", "2i", 0.1506, 0.2192, 0.3967], ["C", "2i", 0.1602, 0.1339, 0.497], ["C", "2i", 0.1943, 0.2438, 0.971], ["C", "2i", 0.2248, 0.3614, 0.9726], ["C", "2i", 0.2721, 0.0888, 0.8833], ["C", "2i", 0.3117, 0.2103, 0.8859], ["C", "2i", 0.3683, 0.4445, 0.8907], ["C", "2i", 0.4073, 0.7438, 0.2853], ["C", "2i", 0.461, 0.2936, 0.8024], ["C", "2i", 0.4866, 0.4115, 0.8062], ["H", "2i", 0.0052, 0.6034, 0.6913], ["H", "2i", 0.0232, 0.1103, 0.6463], ["H", "2i", 0.0949, 0.1867, 0.0271], ["H", "2i", 0.1468, 0.3849, 0.0302], ["H", "2i", 0.2343, 0.5429, 0.5548], ["H", "2i", 0.2637, 0.052, 0.5102], ["H", "2i", 0.3862, 0.5252, 0.8922], ["H", "2i", 0.4145, 0.5305, 0.2494], ["H", "2i", 0.4244, 0.825, 0.2856], ["N", "2i", 0.2384, 0.9932, 0.8796], ["N", "2i", 0.271, 0.6689, 0.3608], ["I", "2i", 0.3702, 0.1662, 0.2752]]}}, "values": {"formation_energy_eV_per_atom": 0.102, "energy_above_hull_meV_per_atom": 298, "cohesive_energy_eV_per_atom": 5.28, "band_gap_eV": 2.16, "gap_is_direct": false, "least_direct_gap_eV": 2.2, "density_g_per_cm3": 1.91, "volume_Å3_per_atom": 11.13, "magnetic_order": "none", "formation_energy_with_spin_orbit_eV_per_atom": 0.102, "band_gap_with_spin_orbit_eV": 2.15, "least_direct_gap_with_spin_orbit_eV": 2.17, "covalent_groups_of_non_metals_per_formula_unit": {"C14H9IN2": 1}, "dimensions_of_bonding": 0, "is_polar": false, "nearest_neighbours_Å": {"C–H": 1.08, "C–N": 1.16, "C–C": 1.38, "C–I": 2.1}, "neighbours": {"C1, C2, C4, C6, C7, C8, C11 and C14": "1 H at 1.08 to 1.09 Å and 2 C at 1.38 to 1.40 Å (C–C–C 119 to 121°)", "C3": "1 N at 1.39 Å and 2 C at 1.40 Å", "C5": "2 C at 1.39 Å (121° apart) and 1 I at 2.10 Å", "C9": "1 N at 1.16 Å and 1 C at 1.42 Å (N–C–C 179°)", "C10 and C13": "3 C at 1.40 to 1.46 Å", "C12": "1 H at 1.10 Å, 1 N at 1.28 Å and 1 C at 1.46 Å (N–C–C 121°)", "H1, H2, H3, H4, H5, H6, H7, H8 and H9": "1 C at 1.08 to 1.10 Å", "N1": "1 C at 1.16 Å", "N2": "2 C at 1.28 and 1.39 Å (120° apart)", "I": "1 C at 2.10 Å"}, "lowest_mixture_of_other_formulas": [{"formula": "C", "share_of_atoms": 0.519}, {"formula": "NH4I", "space_group": "P4/nmm", "share_of_atoms": 0.231, "formation_energy_eV_per_atom": -0.499, "structure_is_from": "the Materials Project"}, {"formula": "NH3", "space_group": "P2_13", "share_of_atoms": 0.154, "formation_energy_eV_per_atom": -0.365, "structure_is_from": "the Materials Project"}, {"formula": "CH4", "space_group": "I-43m", "share_of_atoms": 0.096, "formation_energy_eV_per_atom": -0.258, "structure_is_from": "the Materials Project"}], "energy_above_that_mixture_meV_per_atom": 298}, "measured": ["Measured at 173 K: a = 4.133 Å, b = 11.549 Å, c = 13.609 Å, α = 70.58°, β = 88.69° and γ = 83.11° (Ojala et al., Crystal Growth & Design, 2009; COD 4509059). The relaxed volume is 4.8% smaller. In the measured cell, the relaxed fractional coordinates put every atom but H within 0.07 Å of its measured place, and every H within 0.22 Å. A measured place of H is often rough, above all where it was found with X-rays, which hardly see H and put it too near the atom that it is bonded to."], "notes_on_the_results": {"notes": ["DFT reaches this structure both by itself and after a learned potential has taken the relaxation's first steps. No distortion of lower symmetry was looked for, except any that an order of spins or orbitals brings, so the crystal may be unstable against one.", "The strongest bonds, judged by their lengths, form separate C₁₄H₉N₂I groups, and the shortest contact between those is H–H at 1.99 Å. Between atoms other than H it is C–N at 3.35 Å.", "No moments survive from a start with parallel spins.", "The band gap is indirect, from the zone-boundary point k = (0.5, 0.5, 0.5) to Γ. The least direct gap lies at the zone-boundary point k = (0, 0, 0.5). Here k is in the reciprocal axes of the conventional cell."]}, "run_times": {"relaxation_and_ground_state": ["The learned potential PET-MAD, first guess at the structure, which DFT may not use (52 atoms): 29 s on 4 vCPUs (Intel Xeon).", "r²SCAN+rVV10 single point, 3 runs (52 atoms): from 10 s (16 k-points) to 17 s (20 k-points, spin-polarised) on 16 vCPUs (AMD EPYC), summing to 43 s.", "r²SCAN+rVV10 relaxation, 4 runs (52 atoms): from 17 s (20 k-points, 2 steps) to 35 s (16 k-points, 14 steps) on 16 vCPUs (AMD EPYC), summing to 97 s.", "r²SCAN+rVV10 single point with band energies, 2 runs (52 atoms, 20 k-points): 17 s (bands at 60 k-points) and 29 s (bands at 97 k-points) on 16 vCPUs (AMD EPYC).", "r²SCAN+rVV10+SOC single point with band energies (52 atoms, 16 k-points, bands at 11 k-points): 19 s on 16 vCPUs (AMD EPYC).", "Together these used 57 vCPU-minutes."]}}